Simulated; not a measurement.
{"formula": "Sr2GeTe4", "space_group": "P2_1/m", "property": "electric field gradients and quadrupole couplings", "method": {"name": "r²SCAN+rVV10", "program": "dft", "known_error": "In our tests on 74 crystals, 83 quadrupole couplings of various elements lay typically 10% from the measured ones, and within 25% four times in five, though small ones can be far off."}, "notes": ["The gradients are for atoms at rest. Vzz is the tensor's principal value of largest size. A coupling is the size of eQVzz/h, for the isotope's tabulated quadrupole moment Q (Stone, IAEA, INDC(NDS)-0833, 2021). A site's number counts its element's sites in the structure's order.", "Spin–orbit coupling is left out, which can move the gradients at and beside Te. In our tests it moved some heavy elements' by next to nothing, and Bi's in Bi₂Se₃ by over half."], "caution": "Some of these results are doubtful; see the notes after them.", "structure": {"cell": {"a": 7.56, "b": 7.584, "c": 8.889, "beta": 107.17}, "sites": [["Sr", "2e", 0.2446, 0.25, 0.0644], ["Sr", "2e", 0.235, 0.25, 0.5556], ["Ge", "2e", 0.769, 0.25, 0.1909], ["Te", "2e", 0.5938, 0.25, 0.4004], ["Te", "2e", 0.5863, 0.25, 0.8956], ["Te", "4f", 0, 0.0083, 0.7506]], "relaxed_in": "r²SCAN+rVV10", "starting_structure": "a guess, made by putting other elements into a known structure and scaling its cell"}, "values": {"sites": {"Sr1": {"Vzz_1e21_V_per_m2": -3.1, "asymmetry": 0.97, "isotope": "87Sr", "quadrupole_coupling_size_MHz": 22.8, "highest_NQR_line_MHz": 3.5}, "Sr2": {"Vzz_1e21_V_per_m2": -2.49, "asymmetry": 0.53, "isotope": "87Sr", "quadrupole_coupling_size_MHz": 18.4, "highest_NQR_line_MHz": 2.99}, "Ge": {"Vzz_1e21_V_per_m2": 1.98, "asymmetry": 0.85, "Vzz_axis": "along c", "isotope": "73Ge", "quadrupole_coupling_size_MHz": 9.41, "highest_NQR_line_MHz": 1.47}, "Te1": {"Vzz_1e21_V_per_m2": 52.9, "asymmetry": 0.02}, "Te2": {"Vzz_1e21_V_per_m2": 53.3, "asymmetry": 0.05}, "Te3": {"Vzz_1e21_V_per_m2": 52.0, "asymmetry": 0.03}}}, "ground_state": {"method": "r²SCAN+rVV10", "program": "dft", "energy_above_hull_meV_per_atom": 73, "magnetic_order": "none"}, "notes_on_the_results": {"notes": ["By Löwdin's projections, Ge's p orbital along the axis of Vzz holds 0.81 electrons, and the two across it 0.83 each on average. These counts move charge from anions to cations, so they compare only between sites with like neighbours, and to about 0.03 electron. In our tests an imbalance of under 0.2 electron followed the gradient poorly.", "Where the asymmetry is near 1, Vzz's sign and axis say little.", "The remaining notes are on the crystal's structure and ground state.", "Another structure of this formula, one built by analogy with a form of Sr₂GeSe₄, in space group Ama2, lies 39 meV per atom below the crystal.", "In r²SCAN+rVV10, a gap as narrow as this crystal's is often half the real one, or less."]}, "run_times": {"this_property": ["r²SCAN+rVV10 single point with electric field gradients (14 atoms, 80 k-points): 14 s on 16 vCPUs (AMD EPYC).", "r²SCAN+rVV10 single point (14 atoms, 80 k-points): 18 s on 16 vCPUs (AMD EPYC).", "Together these used 8.5 vCPU-minutes."]}}